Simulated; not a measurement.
{"formula": "TeSO4", "space_group": "C2/c", "property": "orbital make-up of the electronic states", "method": {"name": "r²SCAN+rVV10, with Löwdin's projections of the states", "program": "our DFT code", "known_error": "In our tests on 61 crystals, our DFT code and VASP agreed within 0.05 eV on a centre and 1 point on a share nine times in ten, but another choice of orbitals often changes a share by 10 to 60% of itself, and typically moves a centre by 0.1 eV, or by 0.3 for an early metal's d and 0.7 for a metal's p."}, "notes": ["Our DFT code projects the states on free atoms' orbitals, made orthogonal by Löwdin's method, and our own script averages over energy, so counts and shares are approximate.", "A shell's centre is the mean energy of the middle 80% of its filled states, over all its element's atoms, and its marks are the means around their 10% and 90% points. Its count includes its share of the bonds, so a formally empty shell has one too.", "What a shell has below the lowest energy that is counted, as in the 2s bands of N, O and F, is left out, so its count can be short.", "Energies are from the valence-band top, and states are counted down to −12 eV, or −17 for Te 5s. A shell may have gaps between its marks, so its centre is a mean and needn't be a level. Weight in a distant band can pull a mark far out, and the centre too.", "The shares of the highest filled and the lowest empty state are means over any states that are degenerate with them. Those within 0.3 eV can differ, since a flatter band nearby can outweigh that state.", "The rest of the states lies in shells that aren't named, such as most elements' outer s, or in no orbital, as between the atoms.", "These states are calculated without spin–orbit coupling, which would split Te 5p.", "The remaining notes are on the crystal's structure and ground state.", "The gap in r²SCAN+rVV10 is typically 20 to 30% too narrow, by our tests."], "structure": {"cell": {"a": 7.769, "b": 12.045, "c": 5.235, "beta": 113.85}, "sites": [["Te", "4e", 0, 0.0704, 0.25], ["S", "4e", 0, 0.3994, 0.25], ["O", "8f", 0.091, 0.3349, 0.5028], ["O", "8f", 0.1564, 0.0345, 0.6704]], "relaxed_in": "r²SCAN+rVV10", "starting_structure": "a calculated one from the Alexandria database"}, "values": {"filled_shells": {"Te 5s": {"electrons_per_atom": 1.4, "centre_eV": -8.45, "lower_mark_eV": -11.5, "upper_mark_eV": -1.2}, "Te 5p": {"electrons_per_atom": 1.9, "centre_eV": -4.16, "lower_mark_eV": -6.4, "upper_mark_eV": -1.2}, "S 3p": {"electrons_per_atom": 2.2, "centre_eV": -5.46, "lower_mark_eV": -7.2, "upper_mark_eV": -2.2}, "O 2p": {"electrons_per_atom": 4.8, "centre_eV": -3.2, "lower_mark_eV": -6.7, "upper_mark_eV": -1.0}}, "shares_within_0.3_eV_of_the_valence_band_top_percent": {"O 2p": 69, "Te 5p": 12, "Te 5s": 12, "S 3p": 2, "the rest": 6}, "shares_within_0.3_eV_of_the_conduction_band_bottom_percent": {"S 3p": 48, "O 2p": 40, "Te 5p": 6, "the rest": 5}, "shares_of_the_highest_filled_state_percent": {"O 2p": 70, "Te 5s": 12, "Te 5p": 10, "S 3p": 2, "the rest": 6}, "shares_of_the_lowest_empty_state_percent": {"S 3p": 46, "O 2p": 39, "Te 5p": 9, "the rest": 6}}, "ground_state": {"method": "r²SCAN+rVV10", "program": "our DFT code", "energy_above_hull_meV_per_atom": 163, "magnetic_order": "none"}, "notes_on_the_results": {"notes": ["The remaining notes are on the crystal's structure and ground state.", "Another structure of this formula, one built by analogy with a form of TeSeO₄, in space group Ima2, whose strongest bonds, judged by their lengths, form a three-dimensional network, lies 72 meV per atom below the crystal."]}, "run_times": {"this_property": ["Our DFT code, r²SCAN+rVV10 single point with density of states (12 atoms, 96 k-points, 972-point k-mesh for the density of states): 24 s on 16 vCPUs (AMD EPYC)."]}}